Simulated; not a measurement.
{"formula": "In6IrO12", "space_group": "R-3", "property": "surface energy and band edges", "of": {"face": "(0 0 0 1)", "termination": "3 O, with 3 O at 0.47 Å and 3 In at 0.85 Å beneath it as cut"}, "method": {"name": "r²SCAN on a slab", "program": "dft", "known_error": "Magnets with a gap are untested, and on ten faces of other crystals ionisation energies were on average 0.8 eV too low in r²SCAN and 0.4 eV off in HSE06, and up to 1.7 and 1.1 too low."}, "notes": ["The slab was started in the crystal's magnetic order, and no other was tried at the face.", "The band edges are the crystal's own, and leave out the face's states in the gap.", "The moments are sizes, for each element's outermost atoms, however deep those lie. Each is within a sphere whose radius is about 0.4 of its atom's shortest bond, so a change in that bond at the face changes the value by that alone.", "The cut breaks 15.4 In–O (2.23 to 2.26 Å) bonds per nm², for the two new faces together.", "The slab's atoms weren't shaken in DFT, so any distortion that orders the orbitals at the face may have been missed. In our tests with a U on six faces whose ions have a choice of orbitals, shaking lowered two surface energies, by 12 and 23%.", "The slab is bare and stoichiometric. A learned potential (PET-OMat) chose its cut and starting positions, from which r²SCAN relaxed it, with its middle held. A reconstruction may have been missed.", "The remaining notes are on the crystal's structure and ground state.", "With spin–orbit coupling a gap in r²SCAN is usually too narrow, so it needn't be nearer the real one than the gap without.", "The magnetic orders were compared without spin–orbit coupling, which is strong on Ir, and can change which is lowest.", "r²SCAN can choose the wrong magnetic order, or give one to a crystal that really has none."], "caution": "The crystal's structure or ground state is in some doubt; see the notes after the results.", "structure": {"cell": {"a": 9.476, "c": 8.977}, "sites": [["In", "18f", 0.0367, 0.2514, 0.6458], ["Ir", "3a", 0, 0, 0], ["O", "18f", 0.0224, 0.2201, 0.3956], ["O", "18f", 0.0252, 0.1834, 0.8849]], "relaxed_in": "r²SCAN", "starting_structure": "a calculated one from the Alexandria database", "slab": {"atoms": 228, "thickness_A": 18.0, "surface_cell": {"a": 9.48, "b": 16.41, "gamma": 90.0}}}, "values": {"surface_energy_J_per_m2": 0.79, "ionisation_energy_eV": 6.59, "electron_affinity_eV": 5.75, "gap_at_face_eV": 0.74, "filled_surface_states_above_valence_top_eV": 0.11, "tensile_surface_stress_averaged_over_directions_N_per_m": 2.9, "outer_atoms_move_out_from_slab_middle_A": {"O": -0.08}, "moment_within_spheres_of_topmost_atoms_μB": {"Ir": 1.02}, "their_moment_within_spheres_in_the_crystal_μB": {"Ir": 1.14}}, "ground_state": {"method": "r²SCAN", "program": "dft", "energy_above_hull_meV_per_atom": 22, "magnetic_order": "antiferromagnetic"}, "notes_on_the_results": {"notes": ["HSE06 wasn't run on this slab, and so gives no band edges, but it gives the crystal a gap of 1.88 eV.", "The values leave out spin–orbit coupling, which takes the crystal's gap from 0.85 to 0.68 eV, and can move both band edges.", "The remaining notes are on the crystal's structure and ground state.", "The ground state's band edges weren't searched for again with spin–orbit coupling, so its gap with that may be too wide.", "Without a U, the gap in r²SCAN of a compound with moments on an open d shell can be several times too narrow."]}, "run_times": {"this_property": ["The learned potential PET-OMat, first guess at the structure, which DFT may not use (38 atoms): 9 s on 4 vCPUs (AMD EPYC).", "The learned potential PET-OMat, screening and relaxations of candidate slabs, 5 runs: from 7 s (at most 96 atoms) to 16 min (at most 200 atoms, 8 faces) on 16 vCPUs (AMD EPYC), summing to 28 min.", "r²SCAN relaxation in a fixed cell, 8 runs (spin-polarised, cell with vacuum): from 1.8 min (76 atoms, 9 k-points, 6 steps) to 11 min (190 atoms, 8 k-points, 6 steps) on 16 vCPUs (AMD EPYC), summing to 56 min.", "r²SCAN relaxation in a fixed cell (190 atoms, 12 k-points, spin-polarised, cell with vacuum, 7 steps): 14 min on 32 vCPUs (AMD EPYC).", "r²SCAN single point, 12 runs (spin-polarised): from 33 s (76 atoms, 4 k-points, cell with vacuum) to 13 min (114 atoms, 27 k-points, cell with vacuum) on 16 vCPUs, summing to 46 min.", "r²SCAN single point (190 atoms, 27 k-points, spin-polarised, cell with vacuum): 21 min on 32 vCPUs (Intel Xeon).", "r²SCAN single point, 2 runs (38 atoms, 72 k-points, spin-polarised): 4 s each on one H100 GPU.", "r²SCAN single point with band energies, 5 runs (spin-polarised): from 12 s (38 atoms, 18 k-points, bands at 1 k-point) to 15 min (190 atoms, 10 k-points, bands at 11 k-points, cell with vacuum) on 16 vCPUs (AMD EPYC), summing to 32 min.", "r²SCAN single point with band energies (190 atoms, 27 k-points, bands at 11 k-points, spin-polarised, cell with vacuum): 22 min on 32 vCPUs (Intel Xeon).", "HSE06 single point with band energies (38 atoms, 18 k-points, bands at 4 k-points, spin-polarised): 72 s on 32 vCPUs (AMD EPYC).", "HSE06 single point, 3 runs (spin-polarised, cell with vacuum): from 4.4 min (76 atoms, 4 k-points) to 24 min (114 atoms, 4 k-points) on 16 vCPUs (AMD EPYC), summing to 39 min.", "Together these used 85 vCPU-hours and 8 s of an H100.", "These runs were for 4 cuts of its faces together."]}}